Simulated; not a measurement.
{"formula": "Ta3AlC2", "space_group": "P6_3/mmc", "property": "Seebeck coefficient against doping and temperature", "of": {"carriers": "holes"}, "method": {"name": "Boltzmann equation at a constant relaxation time, on HSE06's bands with spin–orbit coupling, as our own script fitted them to its levels and r²SCAN's", "program": "The DFT code and BoltzTraP2 26.3.1", "known_error": "In our tests on five undoped semimetals at 300 K, it had the wrong sign in two, and missed the measured coefficients by 8 to 79 μV/K, while it gave another, Fe₂VAl, a false gap of about 1 eV. Our only test on a doped crystal whose bands overlap by over 0.1 eV in r²SCAN was Cu₃SbSe₄, which is really a semiconductor, and there it missed measured coefficients by up to 370 μV/K. Our checks add no k-points between the lines that a note describes, so a value can occasionally be off by several times what they show, above all where many bands cross near an edge, as in a supercell."}, "notes": ["Each mass is that of one parabolic band with as many holes and the same conductivity or Seebeck coefficient. Those are of the holes alone, and count the undoped crystal's own among them.", "The values without an axis are for grains of all orientations side by side.", "While one sign of carrier conducts, the coefficient depends on how the relaxation time changes with energy, and not on its length. The second set of values has scattering in proportion to the density of states, which in doped crystals missed measurements by more, nearly always falling short, and sometimes had the wrong sign. Among undoped semimetals it had the measured sign in CoSi, NbP, NbAs and TaAs, but on r²SCAN's bands not in Fe₂VAl.", "Doping only moves the Fermi level in the static crystal's bands, which is crude at 10²¹ per cm³. Phonon drag and polarons are left out, and whether the crystal can be so doped or so heated isn't calculated."], "caution": "Some of these results are doubtful; see the notes after them.", "structure": {"cell": {"a": 3.087, "c": 19.203}, "sites": [["Ta", "2a", 0, 0, 0], ["Ta", "4f", "1/3", "2/3", 0.1342], ["Al", "2b", 0, 0, 0.25], ["C", "4f", "1/3", "2/3", 0.5682]], "relaxed_in": "r²SCAN", "starting_structure": "a measured one from the Crystallography Open Database"}, "values": {"net_doping_per_cm3": [1e+18, 1e+19, 1e+20, 1e+21], "seebeck_coefficient_microvolt_per_K": {"300 K": [-19, -16, 20, 37], "600 K": [-17, -14, 16, 65], "900 K": [-17, -15, 4, 76]}, "seebeck_coefficient_with_scattering_by_density_of_states_microvolt_per_K": {"300 K": [-8, -7, 6, -4], "600 K": [-2, -1, 4, -5], "900 K": [-2, -2, 0, -6]}, "seebeck_coefficient_by_axis_microvolt_per_K": {"a": {"300 K": [-31, -28, 12, 39], "600 K": [-28, -25, 7, 69], "900 K": [-25, -23, -3, 81]}, "c": {"300 K": [10, 12, 35, 32], "600 K": [9, 12, 35, 55], "900 K": [3, 5, 21, 65]}}, "conductivity_over_relaxation_time_1e18_per_ohm_m_s": {"300 K": [24, 23, 24, 82], "600 K": [33, 33, 33, 76], "900 K": [45, 45, 44, 70]}, "conductivity_over_relaxation_time_by_axis_1e18_per_ohm_m_s": {"a": {"300 K": [25, 24, 23, 85], "600 K": [34, 34, 34, 79], "900 K": [48, 48, 47, 74]}, "c": {"300 K": [22, 22, 24, 75], "600 K": [29, 29, 31, 69], "900 K": [38, 39, 39, 63]}}, "undoped_seebeck_coefficient_microvolt_per_K": {"300 K": -19, "600 K": -17, "900 K": -17}, "undoped_seebeck_coefficient_with_scattering_by_density_of_states_microvolt_per_K": {"300 K": -8, "600 K": -2, "900 K": -2}, "undoped_seebeck_coefficient_by_axis_microvolt_per_K": {"a": {"300 K": -32, "600 K": -28, "900 K": -25}, "c": {"300 K": 9, "600 K": 9, "900 K": 3}}, "undoped_conductivity_over_relaxation_time_1e18_per_ohm_m_s": {"300 K": 24, "600 K": 33, "900 K": 45}, "undoped_conductivity_over_relaxation_time_by_axis_1e18_per_ohm_m_s": {"a": {"300 K": 25, "600 K": 34, "900 K": 48}, "c": {"300 K": 22, "600 K": 29, "900 K": 38}}, "undoped_carriers_of_each_sign_per_cm3": {"300 K": 7.5e+19, "600 K": 1.3e+20, "900 K": 2.3e+20}, "fermi_level_below_the_valence_band_top_eV": {"300 K": [0.11, 0.11, 0.15, 0.35], "600 K": [0.11, 0.12, 0.14, 0.33], "900 K": [0.12, 0.12, 0.14, 0.3]}, "conductivity_mass_in_electron_masses": {"300 K": [0.19, 0.19, 0.21, 0.34], "600 K": [0.24, 0.24, 0.25, 0.38], "900 K": [0.31, 0.31, 0.32, 0.44]}, "seebeck_mass_in_electron_masses": {"300 K": [0.65, 0.66, 0.77, 1.2], "600 K": [0.85, 0.85, 0.9, 1.2], "900 K": [1.0, 1.0, 1.0, 1.2]}, "highest_power_factor_over_relaxation_time_1e10_W_per_m_K2_s": {"300 K": 12, "600 K": 32, "900 K": 41}, "doping_at_that_power_factor_per_cm3": {"300 K": 6e+20, "600 K": 9e+20, "900 K": 1e+21}, "seebeck_coefficient_at_that_power_factor_microvolt_per_K": {"300 K": 45, "600 K": 69, "900 K": 76}, "overlap_of_these_bands_eV": 0.2}, "ground_state": {"method": "r²SCAN", "program": "dft", "energy_above_hull_meV_per_atom": 0, "magnetic_order": "none"}, "notes_on_the_results": {"notes": ["The bands are r²SCAN's, corrected by a fit to HSE06's own levels at 40 k-points. Near the edges the fit misses a point that is left out of it by about 6 meV, on average.", "The bands have an overlap of 0.20 eV, against an overlap of 0.24 eV in r²SCAN with spin–orbit coupling. A narrow gap or an overlap can change much with the method, and these results with it. HSE06 was made self-consistent on a thin k-mesh, which can widen a narrow gap by about 0.05 eV.", "The sums count the calculated bands' states within 1.2 eV of the band edges, with BoltzTraP2's limit on the Fermi function's argument (fd._FD_XMAX) set to 60. For the second set, our script finds the mean squared velocity at each energy in bins of 0.005 meV, on up to eight randomly shifted k-meshes.", "BoltzTraP2 interpolated the bands from 1,428 k-points that symmetry leaves distinct, and misses further points near the edges by about 2 meV. The crystal's lattice planes lie up to 19.2 Å apart, so each k-point near a band edge was put on a line of 16 across the zone, at right angles to those planes. As a check, the sums were repeated with lines of half as many, and with a Fourier series that is smoother from one line to the next, and on a coarser mesh of the interpolated bands, each time with other random shifts. That changes the given tables of Seebeck coefficients and conductivities by 1% or less, with a coefficient's size taken as at least 86 μV/K and at most 500.", "If the real crystal has a gap, even HSE06 may leave it too narrow or closed, since the structure was relaxed without one, which can move the bonds that set it.", "The undoped crystal's own electrons and holes change the coefficient by 10 μV/K or more up to 10²⁰ per cm³ at 300 K, up to 10²⁰ at 600 K and up to 10²¹ at 900 K, and the second set's often at heavier doping and lower temperature too. Those values, of which some even have their sign reversed, hang on the overlap, and on giving electrons and holes the same relaxation time.", "The undoped values hang on the overlap, and the coefficient above all on the assumption that electrons and holes have the same relaxation time.", "The highest power factor is sought among the dopings of 10¹⁷ to 10²¹ per cm³ that give the coefficient the carriers' own sign, and leave the Fermi level within 0.5 eV of the overlap. At 900 K it is still rising at one of those limits. At 300, 600 and 900 K its coefficient is under 100 μV/K in size, so the carriers' own conduction of heat would leave a poor thermoelectric."]}, "run_times": {"this_property": ["r²SCAN+SOC single point with band energies, 16 runs (12 atoms, 507 k-points): from 17 s (bands at 6 k-points) to 2.6 min (bands at 122 k-points) on 16 vCPUs, summing to 25 min.", "Gaussian-process model of a hybrid's correction to the bands, 3 runs: 2 to 4 s each on 4 vCPUs (AMD EPYC), summing to 9 s.", "HSE06+SOC single point with band energies, 2 runs (12 atoms, 27 k-points, light settings): 6.3 min (bands at 15 k-points) and 12 min (bands at 19 k-points) on 16 vCPUs (Intel Xeon).", "BoltzTraP2, band interpolation and Boltzmann transport, 4 runs (12 atoms, 10 bands): from 57 s to 1.8 min (both of those: 1,428 irreducible k-points) on 4 vCPUs (AMD EPYC), summing to 5.1 min.", "Together these used 12 vCPU-hours."]}}